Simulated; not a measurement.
{"formula": "Sc3Ni2Ge3", "space_group": "Cmcm", "property": "plasma frequency and Fermi velocity", "method": {"name": "r²SCAN", "program": "The DFT code and BoltzTraP2 26.3.1", "known_error": "In our tests on 28 metals, its plasma frequencies missed the measured ones by 13% in the median and were mostly too high, most of all in the magnets Fe and FeSn, at 1.7 and 2.6 times the measured."}, "notes": ["BoltzTraP2 interpolated the bands from 380 irreducible k-points. The sums over the Fermi surface are at 300 K, without spin–orbit coupling. The plasma frequency is Drude's, unscreened. All electrons are taken to have one mean free path λ, which isn't calculated. Correlations that make electrons heavier are left out."], "structure": {"cell": {"a": 4.03, "b": 9.775, "c": 13.322}, "sites": [["Sc", "4c", 0, 0.1416, 0.25], ["Sc", "8f", 0, 0.4157, 0.1102], ["Ni", "8f", 0, 0.294, 0.6005], ["Ge", "4c", 0, 0.8461, 0.25], ["Ge", "8f", 0, 0.121, 0.0393]], "relaxed_in": "r²SCAN", "starting_structure": "a calculated one from the Open Quantum Materials Database"}, "values": {"plasma_frequency_eV": 2.59, "rms_fermi_velocity_1e5_m_per_s": 3.53, "resistivity_times_mean_free_path_1e-16_ohm_m2": 28.2, "lowest_plasma_frequency_eV": 1.97, "highest_plasma_frequency_eV": 3.11, "resistivity_times_mean_free_path_along_best_axis_1e-16_ohm_m2": 22.2, "resistivity_times_mean_free_path_along_worst_axis_1e-16_ohm_m2": 43.3}, "ground_state": {"method": "r²SCAN", "program": "dft", "energy_above_hull_meV_per_atom": 4, "magnetic_order": "none"}, "notes_on_the_results": {"notes": ["The plasma frequency is 3.11 eV along a, 2.57 along b and 1.97 along c, with a root mean square of 2.59. On their own k-mesh, these sums have 0.34 states per eV and atom at the Fermi level.", "The resistivity times λ is 22.2 × 10⁻¹⁶ Ω m² along a, 26.1 along b and 43.3 along c, with a harmonic mean of 28.2."]}, "run_times": {"this_property": ["r²SCAN single point with band energies, 5 runs (16 atoms, 160 k-points): from 10 s (bands at 60 k-points) to 38 s (bands at 320 k-points) on 16 vCPUs (AMD EPYC), summing to 1.9 min.", "BoltzTraP2, band interpolation and Boltzmann transport, 3 runs (16 atoms, 11 bands): from 3 s (60 irreducible k-points) to 4 s (380 irreducible k-points) on 4 vCPUs (AMD EPYC), summing to 11 s.", "Together these used 31 vCPU-minutes."]}}